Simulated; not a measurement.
{"formula": "Nb3Br7Cl", "space_group": "P3m1", "property": "effective masses", "method": {"name": "r²SCAN+rVV10 without spin–orbit coupling or phonons, as the bare bands' conductivity masses, averaged over each edge's carriers at 300 K", "program": "The DFT code and BoltzTraP2 26.3.1"}, "notes": ["A carrier's mass is the harmonic mean over directions.", "The distance to the next band is the least at one k-point, among the states within 0.1 eV of the edge.", "The moments are held in their order, which a real crystal may have lost at 300 K. Another order, even of nearly the same energy, can halve or double a heavy mass.", "Values are capped at 50 mₑ. A heavier mass is only rough, and the interpolation's noise can make it far too light.", "The remaining notes are on the crystal's structure and ground state.", "r²SCAN+rVV10 can choose the wrong magnetic order, or give one to a crystal that really has none."], "caution": "Some of these results are doubtful; see the notes after them.", "values": {"electron_mass_mₑ": 7.4, "electron_masses_by_direction_mₑ": {"in the ab plane": 5.1, "along c": "over 50"}, "electron_density_of_states_mass_mₑ": 8.2, "effective_density_of_conduction_states_at_300_K_per_cm3": 5.9e+20, "distance_to_the_next_conduction_band_of_its_spin_eV": 0.21, "hole_mass_mₑ": 9.1, "hole_masses_by_direction_mₑ": {"in the ab plane": 6.7, "along c": 32}, "hole_density_of_states_mass_mₑ": 10, "effective_density_of_valence_states_at_300_K_per_cm3": 8.2e+20, "distance_to_the_next_valence_band_of_its_spin_eV": 0.7}, "structure": {"cell": {"a": 7.052, "c": 6.479}, "sites": [["Nb", "3d", 0.199, 0.801, 0], ["Br", "1a", 0, 0, 0.2167], ["Br", "3d", 0.5007, 0.4993, 0.2709], ["Br", "3d", 0.8309, 0.1691, 0.7745], ["Cl", "1b", "1/3", "2/3", 0.721]], "relaxed_in": "r²SCAN+rVV10", "starting_structure": "a calculated one from the Alexandria database"}, "ground_state": {"method": "r²SCAN+rVV10", "program": "dft", "energy_above_hull_meV_per_atom": 5, "magnetic_order": "antiferromagnetic"}, "notes_on_the_results": {"notes": ["Electrons: 5.06 mₑ in the ab plane and 83 along c, with a harmonic mean of 7.37. Their density-of-states mass, with all bands and valleys, is 8.17 mₑ. At the edge's own wavevector, the next band of its spin lies 0.45 eV higher. Among the states within 0.1 eV of the edge, that vertical distance falls to about 0.21 eV.", "The gap of these bands, 0.59 eV, is well under HSE06's, 1.18, so their edges may be other states than the real ones, or have other shapes.", "The magnetic cell is twice as large as the crystal's primitive cell. That folds the bands, so the next band can be the same one, brought from another wavevector.", "The remaining notes are on the crystal's structure and ground state.", "Where a spin is spread over several atoms, as here, the gap in r²SCAN+rVV10 was typically about half of HSE06's in our tests."], "on_the_method": {"known_error": "We have no test on magnets or on bands as narrow as its electrons' and holes', whose masses depend strongly on the functional, and whose real carriers often hop as small polarons."}}, "run_times": {"this_property": ["r²SCAN+rVV10 single point with band energies, 4 runs (22 atoms, 81 k-points, spin-polarised): from 18 s (bands at 24 k-points) to 5.1 min (bands at 320 k-points) on 16 vCPUs, summing to 11 min.", "BoltzTraP2, band interpolation and Boltzmann transport (22 atoms, 8 bands, 56 irreducible k-points): 3 s on 4 vCPUs (AMD EPYC).", "Together these used 2.9 vCPU-hours."]}}